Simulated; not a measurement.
{"formula": "BaAl2Te4", "space_group": "P4/nbm", "property": "point defect", "of": {"defect": "Si on Al's site", "site": ["Al", "2c", 0.75, 0.25, 0]}, "method": {"name": "DD-RSH-CAM supercell at one k-point, with the atoms held where r²SCAN+rVV10 left them after a search in PBEsol, and corrected for its size", "program": "VASP 6.6.1, with our DFT code for the band gap and the permittivities, and pydefect 0.10.1 for the correction", "known_error": "Seventeen donors' levels were 0.19 eV from measured ones on average, but the six deeper than 0.1 eV were 0.4 off and the worst 1.7."}, "notes": ["Charges from +1 to −1 were calculated, in a supercell of 56 atoms whose images lie 13.4 Å apart. There, at one mean-value k-point, away from Γ, VASP relaxed twelve defect structures with PBEsol, and then, with r²SCAN+rVV10, the best at each charge that the defect held. A relaxation stops, often at its first step in the second functional, once it is predicted to gain under 4 meV more in the first or 8 meV in the second, and that gain is counted. One that runs out of steps may have up to 50 meV left. The size correction (after Kumagai and Oba) uses a static permittivity of 8.7 to 10.6 by axis. Of two sites it is on the one that is lowest at a charge of +1, by 0.12 eV in PBEsol. Its other charges were started only there, and on another site its levels may differ.", "Only the nearest neighbours are listed, so longer bonds may be left out.", "The remaining notes are on the crystal's structure and ground state.", "The gap in r²SCAN+rVV10 is typically 20 to 30% too narrow, by our tests.", "With spin–orbit coupling a gap in r²SCAN+rVV10 is usually too narrow, so it needn't be nearer the real one than the gap without."], "caution": "Some of these results are doubtful; see the notes after them.", "structure": {"origin_choice": 2, "cell": {"a": 8.551, "c": 6.709}, "sites": [["Ba", "2a", 0.25, 0.25, 0], ["Al", "2c", 0.75, 0.25, 0], ["Al", "2d", 0.75, 0.25, 0.5], ["Te", "8m", 0.0821, 0.9179, 0.2513]], "relaxed_in": "r²SCAN+rVV10", "starting_structure": "a measured one from the Crystallography Open Database"}, "values": {"host_band_gap_eV": 2.6, "stable_charges": null, "transition_levels": [{"charges": "+1/-1", "above_valence_band_eV": null, "below_conduction_band_eV": null}]}, "ground_state": {"method": "r²SCAN+rVV10", "program": "our DFT code", "energy_above_hull_meV_per_atom": 0, "magnetic_order": "none"}, "notes_on_the_results": {"notes": ["VASP then ran DD-RSH-CAM on two of the defect's structures and on the perfect cell, with the atoms held. Those are the states that were stable in r²SCAN or might become so, and the hybrid hasn't tested any other charge. The valence-band top is the perfect cell's highest level, moved by r²SCAN's step from its k-point to the true top, and the gap of 2.6 eV is DD-RSH-CAM's by our DFT code. These values leave out spin–orbit coupling, which narrows the ground state's gap by 0.24 eV. DD-RSH-CAM's share of exact exchange falls from 100% at short range to 16% at long range, which is the inverse of the crystal's electronic permittivity, and is half way between at 0.4 Å.", "As the Fermi level rises through the gap, the defect's charge seems to go from +1 to −1. (+1/−1) isn't settled: at a charge of 0, the search for a trapped electron found only one that has at most a quarter of its orbital on any one atom, and whose depth this method can't give. Such a carrier can still be a small polaron that one atom shares with its neighbours. By r²SCAN or r²SCAN+rVV10, with the self-interaction taken out, most that we examined had over two thirds of their orbital on seven atoms. Whatever that state's energy, the charges +1 and −1 cross 2.22 eV above the valence-band top and 0.39 eV below the conduction-band bottom, so the donor level is at least that deep. The charge of −1 may not be stable at all, since the state at a charge of 0 may lie lower.", "Counting from the valence-band top, the study from r²SCAN+rVV10's energies, in HSE06's gap of 2.3 eV, has (+1/−1) unsettled at 1.95 eV. Not all of that study's levels are settled.", "At a charge of +1, it has 4 Te at 2.55 Å, where Al had 4 Te at 2.64 Å. At a charge of −1, it has 4 Te at 2.77 to 2.81 Å and 2 Al at 3.34 Å, where Al had 4 Te at 2.64 Å and 2 Al at 3.35 Å."]}, "run_times": {"this_property": ["Our DFT code, r²SCAN DFPT permittivity and Born charges with their ground state (14 atoms, 36 k-points, further k-points of its own for the field's response): 49 s on 16 vCPUs (AMD EPYC).", "Our DFT code, RPA@r²SCAN dielectric matrix at one q-point with its ground state (14 atoms, 2 k-points, 2,046 empty bands, 150 eV screening cutoff): 68 s on 16 vCPUs (AMD EPYC).", "Our DFT code, DD-RSH-CAM single point (14 atoms, 36 k-points): 2.6 min on 16 vCPUs (AMD EPYC).", "Our DFT code, DD-RSH-CAM's screened stand-in single point with band energies (14 atoms, 36 k-points, bands at 1 k-point): 2.7 min on 16 vCPUs (Intel Xeon).", "Our DFT code, r²SCAN single point, 2 runs (14 atoms): 11 s (24 k-points) and 13 s (72 k-points) on 4 vCPUs (AMD EPYC).", "Our DFT code, r²SCAN single point with band energies (14 atoms, 24 k-points, bands at 34 k-points): 9 s on 16 vCPUs (AMD EPYC).", "Our DFT code, r²SCAN single point with band energies, 2 runs (14 atoms): 11 s (54 k-points, bands at 4 k-points) and 12 s (24 k-points, bands at 11 k-points) on 4 vCPUs (AMD EPYC).", "Our DFT code, HSE06 single point with band energies (14 atoms, 36 k-points, bands at 1 k-point): 1.8 min on 16 vCPUs (Intel Xeon).", "Our DFT code, r²SCAN DFPT Γ-point phonons, permittivity and Born charges with their ground state (14 atoms, 36 k-points, further k-points of its own for the field's response): 14 min on 4 vCPUs (AMD EPYC 7R32).", "pydefect, finite-size charge corrections, 18 runs: 2 to 3 s each on 4 vCPUs (Intel Xeon), summing to 39 s.", "Its runs, timed or not, include those on the perfect crystal, and the semilocal search for the defect's structures."]}}